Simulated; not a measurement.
{"material": "amorphous SiO₂/largely crystalline HfO₂ with an oxide layer of 50% P and 50% Yb, at 3.6×10¹⁴ cations/cm²", "family": "thinner and thicker dipole layers between amorphous silica and largely crystalline hafnia", "design": {"dopant": "P", "codopant": "Yb", "share": 50, "cations": 4}, "added_cations_1e14_per_cm2": {"P": 1.81, "Yb": 1.81}, "method": "Learned potentials made this structure. NEP89 quenched the two films, and PET-MAD relaxed them, and then, with every mass set to 25 u, melted the middle of the stack at 5000 K, held it at 3200 K for 4.5 ps, cooled it to 1400 K in 9 ps and then to 100 K, and relaxed it. r²SCAN in VASP at 420 eV (PAW, Γ point, dipole correction) then relaxed it for up to 12 steps, towards 0.12 eV/Å. Atoms tagged 0 stayed where the potentials put them, and those tagged 2 moved as one body. A threshold shift is the vacuum step of a blank, which is the same stack with a layer of HfO₂, less this stack's. The learned potential is poor for open 4f shells, so it melted Lu in place of Yb, and only the DFT relaxation tells the two apart. There Yb is trivalent, with its 4f electrons held in the core, so their levels are left out of the gap. In trials with P alone, at eight cations a cell, no chain of bonds joined the silica to the hafnia in 3 of 16 cells. The shift of such a cell is that of two separate faces with the oxide between them, and not of a bonded gate stack. Our DFT code has no PAW file of Eu, Gd or Yb with 4f in the core, so VASP calculated these cells. The undoped ones are our DFT code's. The blank's layer has as many cations as this one. What HSE06 adds to the blank is taken from a blank with eight. No cell was tested for whether bonds still join the silica to the hafnia.", "check_against_measurements": "At this dose the method failed its check. With La, Al and Y, mean shifts from the blank were 0.165 V off, where predicting no shift gives 0.166, though the three came out in the measured order. From the stack with no layer, which wasn't the check's zero, they were 0.05 V off. The measured values were interpolated or scaled from other doses, and the other elements and quantities are unchecked at this one. No measured shift was compared for P. No measured shift was compared for Yb.", "limits": "There is no silicon channel, gate metal or fixed charge, and the layer was put at the interface by hand. The potentials have no explicit long-range electrostatics. PET-MAD's energies favour large dipoles more than r²SCAN's do, so it probably exaggerates differences between layers. The slab's free faces can set its gap. The melt's height is fixed by an assumed volume for each oxide, which the added thickness mostly repeats.", "note": "This is one small glass. Its step scatters from glass to glass by 0.6 to 1.2 V, depending on the layer, so only the mean of many is a prediction. A state's shares are of its weight inside VASP's PAW spheres, and another division would give other shares.", "zero_of_the_shifts": "The blank only adds HfO₂ to HfO₂, which should shift nothing, yet its vacuum step lies 0.21 ± 0.05 V from that of the stack with no layer, for an unknown cause. So the zero of these shifts is unsure by about that much, and those from the blank were mostly more negative than the measured ones. This layer's mean shift is negative from the blank and positive from the stack with no layer, so the calculation doesn't show which way it moves a threshold.", "threshold_shift_of_all_cells_V": {"mean": -0.205, "standard_error": 0.078, "cells": 126, "mean_from_the_stack_with_no_layer": 0.014}, "r2SCAN": {"vacuum_step_hafnia_less_silica_eV": -2.038, "slab_gap_eV": 4.002, "highest_filled_state_shares": {"Si": 0.01, "O": 0.97, "Hf": 0.0, "P": 0.0, "Yb": 0.02}, "lowest_empty_state_shares": {"Si": 0.0, "O": 0.14, "Hf": 0.86, "P": 0.0, "Yb": 0.0}, "threshold_shift_V": 0.692, "largest_force_left_eV_per_angstrom": 0.142, "dopants": {"P": {"effective_coordination_number": 3.96, "oxygen_bond_angstrom": 1.532, "share_of_its_oxygens_on_Si": 0.12, "share_of_its_oxygens_on_Hf": 0.5}, "Yb": {"effective_coordination_number": 4.94, "oxygen_bond_angstrom": 2.152, "share_of_its_oxygens_on_Si": 0.44, "share_of_its_oxygens_on_Hf": 0.22}}, "Si_O_Si_bridges": 43, "oxygens_on_one_Si": 10, "O_O_bonds": 0}, "structure_from_the_learned_potentials": {"cell_angstrom": [10.5, 10.5, 28.0], "elements": "Si O Si O O Si Si O Si O O O O Si O Si O O O O Si O Si O O Si Si Si O O O O Si O O Si O O O Si O O O Si O Si O O O O O O O Si Si O O O O O O O Si Si Si O Si O O Si O O Hf Hf Hf Hf Hf O O O Hf Hf O Hf Hf O O O O O O Hf O O O O O O Hf Hf O Hf O O O O O O Hf O O O Hf O Hf O Hf Hf O O O O O Hf O Hf O O O O O Hf Hf O Hf Hf O O O O O O O O O P P O O O O Yb O O Yb O", "tags": "111100101001000000000101111000010101001010100010101100110001111111110011222122222111221121121212111112121112121222121121221212121221122121112122111111111111", "positions_angstrom": [[7.918, 5.174, 8.73], [4.617, 4.753, 14.124], [3.677, 0.43, 10.645], [0.722, 0.51, 14.663], [0.617, 8.298, 5.675], [5.634, 7.336, 8.356], [5.059, 4.442, 12.587], [6.863, 6.361, 8.805], [9.705, 0.087, 14.306], [8.092, 10.269, 7.751], [0.619, 5.64, 5.811], [4.782, 7.648, 9.691], [3.835, 1.949, 5.185], [0.667, 4.243, 6.641], [4.625, 6.351, 7.53], [8.202, 0.136, 6.157], [4.425, 3.103, 7.426], [7.179, 9.641, 5.345], [0.771, 4.534, 8.239], [8.822, 2.155, 8.385], [4.677, 1.736, 8.264], [4.515, 2.963, 12.236], [8.435, 2.931, 7.018], [5.138, 10.168, 10.892], [6.653, 4.292, 12.43], [4.342, 7.097, 11.166], [3.698, 1.918, 13.152], [1.352, 7.004, 6.271], [7.817, 1.752, 6.034], [5.42, 7.312, 5.183], [9.778, 3.491, 6.318], [10.16, 10.436, 10.182], [3.579, 0.453, 5.828], [9.183, 4.264, 12.603], [2.006, 3.444, 6.208], [6.088, 9.335, 11.932], [9.753, 10.49, 5.676], [1.272, 7.04, 7.904], [5.376, 7.897, 12.135], [5.799, 8.831, 5.75], [7.731, 9.163, 11.451], [2.869, 7.014, 5.722], [3.193, 0.749, 12.147], [7.788, 0.97, 8.8], [6.238, 1.427, 8.588], [0.658, 9.84, 6.173], [7.983, 4.31, 10.114], [2.009, 0.063, 5.618], [0.765, 8.269, 9.938], [0.725, 9.852, 7.782], [7.88, 0.885, 10.413], [8.033, 6.426, 11.64], [3.978, 0.544, 7.406], [3.627, 3.347, 6.03], [1.186, 7.322, 11.184], [2.416, 10.215, 9.891], [5.976, 8.555, 7.342], [4.214, 4.76, 5.432], [7.401, 4.099, 7.542], [2.793, 7.456, 11.462], [2.871, 5.655, 16.659], [3.969, 1.724, 9.717], [7.926, 4.865, 11.636], [0.418, 5.977, 8.848], [8.883, 10.401, 11.19], [4.539, 5.522, 11.485], [0.936, 9.75, 9.398], [9.31, 6.01, 8.54], [4.566, 9.791, 5.267], [4.319, 6.324, 5.927], [9.419, 0.143, 12.681], [0.85, 5.906, 10.41], [6.748, 4.514, 21.285], [9.336, 2.761, 22.384], [4.085, 9.763, 22.376], [4.211, 4.427, 16.021], [9.338, 9.761, 22.381], [8.189, 1.014, 22.809], [5.339, 6.262, 20.8], [2.618, 6.263, 20.996], [1.502, 4.514, 21.287], [2.017, 6.21, 18.343], [4.077, 3.964, 18.349], [9.907, 2.422, 18.81], [9.335, 6.26, 22.383], [5.38, 4.517, 22.76], [6.682, 8.124, 19.085], [0.437, 6.462, 17.363], [0.129, 8.016, 22.75], [4.229, 9.61, 16.475], [8.106, 4.116, 14.883], [1.502, 8.014, 21.28], [8.284, 3.004, 17.818], [8.188, 4.514, 22.811], [2.917, 2.815, 16.289], [0.128, 4.509, 22.757], [9.365, 9.07, 14.772], [1.212, 1.158, 19.233], [1.217, 2.322, 15.209], [2.507, 2.641, 18.269], [1.512, 4.335, 19.134], [6.751, 8.009, 21.281], [9.17, 0.613, 18.698], [2.615, 2.766, 21.0], [6.628, 0.963, 19.168], [5.481, 6.283, 16.521], [9.226, 8.873, 17.747], [0.09, 2.756, 20.801], [5.71, 2.759, 18.639], [7.87, 6.26, 20.99], [6.854, 0.62, 16.562], [5.336, 2.772, 20.8], [6.752, 1.014, 21.282], [2.615, 9.764, 20.988], [3.462, 9.621, 18.218], [5.378, 1.015, 22.748], [7.688, 2.53, 16.039], [5.566, 10.317, 15.24], [8.189, 8.007, 22.809], [6.473, 4.6, 19.163], [7.864, 2.766, 20.995], [2.938, 8.018, 22.807], [5.833, 3.161, 16.586], [4.086, 2.765, 22.386], [1.496, 8.145, 19.202], [1.499, 1.014, 21.282], [8.838, 1.294, 14.98], [2.938, 1.012, 22.807], [6.292, 9.858, 13.447], [0.087, 9.765, 20.796], [5.379, 8.014, 22.752], [7.482, 9.866, 18.136], [5.646, 6.475, 18.686], [2.938, 4.517, 22.817], [4.087, 6.264, 22.386], [0.289, 9.728, 18.672], [5.338, 9.76, 20.793], [3.947, 1.202, 18.534], [0.578, 2.549, 17.233], [3.919, 7.492, 18.562], [0.094, 6.259, 20.803], [7.033, 7.024, 14.527], [0.129, 1.009, 22.755], [7.861, 9.761, 20.999], [7.828, 6.508, 16.917], [9.351, 4.584, 14.111], [6.74, 7.082, 15.99], [9.566, 6.073, 14.365], [0.263, 7.678, 12.418], [1.751, 9.944, 17.38], [0.054, 3.817, 14.626], [9.631, 7.38, 16.197], [4.598, 1.307, 14.377], [2.408, 2.67, 13.719], [8.765, 7.732, 13.01], [6.622, 8.605, 16.393]]}, "structure_after_r2SCAN": {"cell_angstrom": [10.5, 10.5, 28.0], "elements": "Si O Si O O Si Si O Si O O O O Si O Si O O O O Si O Si O O Si Si Si O O O O Si O O Si O O O Si O O O Si O Si O O O O O O O Si Si O O O O O O O Si Si Si O Si O O Si O O Hf Hf Hf Hf Hf O O O Hf Hf O Hf Hf O O O O O O Hf O O O O O O Hf Hf O Hf O O O O O O Hf O O O Hf O Hf O Hf Hf O O O O O Hf O Hf O O O O O Hf Hf O Hf Hf O O O O O O O O O P P O O O O Yb O O Yb O", "tags": "111100101001000000000101111000010101001010100010101100110001111111110011222122222111221121121212111112121112121222121121221212121221122121112122111111111111", "positions_angstrom": [[7.921, 5.181, 8.724], [4.57, 4.924, 14.085], [3.624, 0.514, 10.659], [0.701, 0.684, 14.671], [0.617, 8.298, 5.675], [5.634, 7.336, 8.356], [5.043, 4.544, 12.572], [6.863, 6.361, 8.805], [9.672, 0.331, 14.287], [8.092, 10.269, 7.751], [0.619, 5.64, 5.811], [4.797, 7.704, 9.685], [3.835, 1.949, 5.185], [0.667, 4.243, 6.641], [4.625, 6.351, 7.53], [8.202, 0.136, 6.157], [4.425, 3.103, 7.426], [7.179, 9.641, 5.345], [0.771, 4.534, 8.239], [8.822, 2.155, 8.385], [4.677, 1.736, 8.264], [4.472, 3.071, 12.255], [8.435, 2.931, 7.018], [5.076, 10.246, 10.924], [6.643, 4.363, 12.445], [4.342, 7.18, 11.16], [3.589, 2.06, 13.145], [1.352, 7.004, 6.271], [7.817, 1.752, 6.034], [5.42, 7.312, 5.183], [9.778, 3.491, 6.318], [10.113, 10.442, 10.201], [3.579, 0.453, 5.828], [9.186, 4.5, 12.62], [2.006, 3.444, 6.208], [6.024, 9.45, 11.987], [9.753, 10.49, 5.676], [1.272, 7.04, 7.904], [5.345, 7.992, 12.154], [5.799, 8.831, 5.75], [7.701, 9.321, 11.584], [2.869, 7.014, 5.722], [3.124, 0.87, 12.149], [7.788, 0.97, 8.8], [6.238, 1.427, 8.588], [0.658, 9.84, 6.173], [8.001, 4.364, 10.142], [2.009, 0.063, 5.618], [0.775, 8.302, 9.914], [0.725, 9.852, 7.782], [7.844, 0.959, 10.412], [7.931, 6.552, 11.621], [3.978, 0.544, 7.406], [3.627, 3.347, 6.03], [1.183, 7.368, 11.165], [2.36, 10.297, 9.918], [5.976, 8.555, 7.342], [4.214, 4.76, 5.432], [7.401, 4.099, 7.542], [2.786, 7.515, 11.45], [2.769, 5.961, 16.58], [3.95, 1.778, 9.708], [7.893, 4.981, 11.638], [0.421, 5.98, 8.844], [8.86, 10.541, 11.227], [4.561, 5.606, 11.445], [0.905, 9.793, 9.4], [9.313, 6.016, 8.535], [4.566, 9.791, 5.267], [4.319, 6.324, 5.927], [9.393, 0.465, 12.672], [0.846, 5.944, 10.411], [6.641, 4.94, 21.203], [9.228, 3.187, 22.302], [3.978, 10.19, 22.294], [4.116, 4.706, 15.976], [9.231, 10.187, 22.299], [8.082, 1.441, 22.727], [5.232, 6.688, 20.718], [2.51, 6.689, 20.914], [1.394, 4.94, 21.205], [2.023, 6.617, 18.251], [3.981, 4.318, 18.253], [9.786, 2.806, 18.746], [9.228, 6.686, 22.301], [5.272, 4.943, 22.678], [6.609, 8.546, 19.04], [0.442, 7.066, 17.341], [0.022, 8.442, 22.668], [4.222, 9.962, 16.691], [8.108, 4.336, 14.88], [1.395, 8.441, 21.198], [8.163, 3.318, 17.739], [8.08, 4.94, 22.729], [2.814, 3.116, 16.256], [0.021, 4.936, 22.675], [9.275, 9.304, 14.679], [1.068, 1.571, 19.192], [1.143, 2.521, 15.2], [2.391, 3.026, 18.227], [1.453, 4.774, 19.062], [6.644, 8.435, 21.199], [9.068, 0.988, 18.674], [2.508, 3.192, 20.918], [6.526, 1.369, 19.095], [5.381, 6.506, 16.439], [9.121, 9.288, 17.656], [-0.017, 3.182, 20.719], [5.594, 3.148, 18.573], [7.762, 6.686, 20.908], [6.799, 0.864, 16.475], [5.229, 3.198, 20.718], [6.645, 1.44, 21.2], [2.507, 10.191, 20.906], [3.318, 10.015, 18.345], [5.271, 1.442, 22.666], [7.59, 2.778, 15.982], [5.438, 10.514, 15.271], [8.082, 8.433, 22.727], [6.367, 4.993, 19.099], [7.757, 3.192, 20.913], [2.831, 8.444, 22.725], [5.735, 3.422, 16.525], [3.978, 3.192, 22.304], [1.534, 8.648, 19.141], [1.392, 1.44, 21.2], [8.868, 1.564, 15.016], [2.831, 1.438, 22.725], [6.132, 10.02, 13.489], [-0.02, 10.191, 20.714], [5.272, 8.44, 22.67], [7.396, 10.269, 18.114], [5.631, 6.867, 18.586], [2.831, 4.943, 22.735], [3.98, 6.691, 22.304], [0.194, 10.133, 18.576], [5.23, 10.186, 20.711], [3.803, 1.604, 18.595], [0.468, 2.911, 17.194], [3.87, 7.789, 18.505], [-0.013, 6.685, 20.721], [7.034, 7.164, 14.499], [0.022, 1.435, 22.673], [7.754, 10.187, 20.917], [7.675, 6.812, 16.97], [9.354, 4.81, 14.125], [6.641, 7.303, 15.926], [9.542, 6.294, 14.409], [0.242, 7.752, 12.384], [1.694, 10.456, 17.366], [0.068, 4.066, 14.616], [9.48, 7.717, 16.185], [4.448, 1.468, 14.41], [2.291, 2.828, 13.677], [8.754, 7.829, 12.969], [6.477, 8.814, 16.27]]}, "run_times": ["melt and quench of 2 cells with the learned potential PET-MAD, 64 runs (156 atoms): 1,892 to 5,159 s each on 4 vCPUs (AMD EPYC, Intel Xeon).", "r²SCAN relaxation in VASP, 128 runs (156 atoms): 728 to 9,802 s each on 16 vCPUs (AMD EPYC, Intel Xeon).", "HSE06 single point in VASP, 4 runs (156 atoms): 1,035 to 1,265 s each on 16 vCPUs (AMD EPYC, Intel Xeon)."]}